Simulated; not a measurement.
{"material": "amorphous Hf₀.₆Sr₀.₄O₁.₆ on 4H-SiC", "family": "amorphous insulators on GaN and silicon carbide", "design": {"channel": "4H-SiC", "host": "Hf", "guest": "Sr", "share": 0.4, "nitrogen": 0}, "what": "one periodic stack of amorphous Hf₀.₆Sr₀.₄O₁.₆ and 4H-SiC(0001), with two interfaces", "formula": "Hf21Sr14C120H24O68Si120", "method": "Quenched from the melt with the learned potential PET-MAD, and partly relaxed in r²SCAN with the channel's inner planes held. The barriers use this stack's line-up, HSE06 edges for the channel, and dielectric-dependent PBE0 edges for the vibrating glass. The channel is two mirrored halves, whose backs are capped with hydrogen and face each other across a gap.", "check_against_measurements": {"summary": "Barriers for holes were compared with 18 photoemission values from three groups, mostly of simple oxides on GaN. A change of insulator within one group's values was 0.63 eV off, against 1.03 eV for predicting no change, but among the metal oxides alone it was hardly better than predicting no change. Barriers for electrons failed the same check (1.6 eV off, no better than no change), and oxynitrides, the interface's own dipole and the other properties are unchecked.", "properties": {"barrier for holes": {"bar": "missed, with an error in a change of 0.63 eV, where 0.5 was allowed and predicting no change gives 1.03", "least_change_taken_as_resolved": "0.65 eV"}}, "failed": {"barrier for electrons": "an error in a change of 1.63 eV, against a bar of 0.50 and 1.60 for predicting no change"}}, "known_limit": "Against 12 measured cases on GaN and SiC, ten of this method's conduction edges were within about 0.8 eV, as often high as low. MgO's was about 3 eV too low, and that of an oxide of Al and Ti 1.5 eV too high. So a change in the barrier for electrons between insulators was no better than predicting none.", "caveats": ["By our own rule, a cell is partly crystallised if its cations' strongest Bragg peak is over half a perfect crystal's. Glassy ones have 0.15 to 0.4 of it, and some lie between.", "The hybrid's gaps of these glasses can miss those of real films by about 2 eV either way. Silica's is 9.9 eV against a measured 8.9 (Afanas'ev and Stesmans, 2000), and MgO's barriers on GaN are 2.3 eV for holes and 0.1 for electrons, against a measured 1.2 and 2.8 (Supardan and colleagues, 2019)."], "against_photoemission": "This very pair wasn't compared. In the check's HfO₂ on 4H-SiC, the insulator's conduction edge over the channel's valence edge is 0.23 eV above one group's measured value, and the barrier for holes is 0.57 eV above one group's measured value. This design may miss by another amount.", "quench_ps": 13.8, "partly_crystallised": false, "strongest_bragg_peak_of_the_cations": 0.251, "barriers_ev": {"electrons": 0.419, "holes": 2.362}, "r2scan_gap_at_one_k_point_ev": 1.827, "largest_force_left_ev_angstrom": 0.093, "structure_from_learned_potential": {"lattice_angstrom": [[9.228, 5.328, 0.0], [-9.228, 5.328, 0.0], [0.0, 0.0, 46.003]], "sites_fractional": [["Si", 0.0047, 0.499, 0.5957], ["Si", 0.1656, 0.828, 0.5936], ["Si", 0.0011, 0.0003, 0.5941], ["Si", 0.1681, 0.3336, 0.5943], ["Si", 0.3367, 0.6668, 0.5953], ["Si", 0.3322, 0.164, 0.5974], ["Si", 0.5029, 0.5017, 0.5955], ["Si", 0.6698, 0.8341, 0.5953], ["Si", 0.4944, 0.9992, 0.5983], ["Si", 0.6682, 0.3359, 0.5991], ["Si", 0.837, 0.6697, 0.5961], ["Si", 0.8301, 0.1675, 0.5947], ["C", 0.1694, 0.6638, 0.5813], ["C", 0.3318, 0.9995, 0.5822], ["C", 0.1688, 0.167, 0.5823], ["C", 0.335, 0.5001, 0.5817], ["C", 0.502, 0.8357, 0.5831], ["C", 0.4997, 0.3317, 0.5838], ["C", 0.6695, 0.6676, 0.5818], ["C", 0.8341, 0.0014, 0.5818], ["C", 0.6628, 0.1666, 0.5836], ["C", 0.8361, 0.5007, 0.5836], ["C", 0.001, 0.8341, 0.5813], ["C", 0.9998, 0.3317, 0.5814], ["Si", 0.1672, 0.6659, 0.5406], ["Si", 0.3336, 0.0006, 0.5412], ["Si", 0.1676, 0.1667, 0.5409], ["Si", 0.3337, 0.5002, 0.5407], ["Si", 0.5002, 0.8341, 0.5414], ["Si", 0.5, 0.3326, 0.5418], ["Si", 0.6672, 0.6667, 0.5409], ["Si", 0.8331, 0.0001, 0.5407], ["Si", 0.6653, 0.1667, 0.5418], ["Si", 0.8334, 0.4998, 0.5418], ["Si", 0.9999, 0.8333, 0.5405], ["Si", 0.9997, 0.3332, 0.5406], ["C", 0.1667, 0.5, 0.5274], ["C", 0.3333, 0.8333, 0.5274], ["C", 0.1667, 1.0, 0.5274], ["C", 0.3333, 0.3333, 0.5274], ["C", 0.5, 0.6667, 0.5274], ["C", 0.5, 0.1667, 0.5274], ["C", 0.6667, 0.5, 0.5274], ["C", 0.8333, 0.8333, 0.5274], ["C", 0.6667, 1.0, 0.5274], ["C", 0.8333, 0.3333, 0.5274], ["C", 0.0, 0.6667, 0.5274], ["C", 0.0, 0.1667, 0.5274], ["Si", 0.1667, 0.5, 0.4862], ["Si", 0.3333, 0.8333, 0.4862], ["Si", 0.1667, 1.0, 0.4862], ["Si", 0.3333, 0.3333, 0.4862], ["Si", 0.5, 0.6667, 0.4862], ["Si", 0.5, 0.1667, 0.4862], ["Si", 0.6667, 0.5, 0.4862], ["Si", 0.8333, 0.8333, 0.4862], ["Si", 0.6667, 1.0, 0.4862], ["Si", 0.8333, 0.3333, 0.4862], ["Si", 0.0, 0.6667, 0.4862], ["Si", 0.0, 0.1667, 0.4862], ["C", 0.1667, 0.6667, 0.4725], ["C", 0.3333, 0.0, 0.4725], ["C", 0.1667, 0.1667, 0.4725], ["C", 0.3333, 0.5, 0.4725], ["C", 0.5, 0.8333, 0.4725], ["C", 0.5, 0.3333, 0.4725], ["C", 0.6667, 0.6667, 0.4725], ["C", 0.8333, 0.0, 0.4725], ["C", 0.6667, 0.1667, 0.4725], ["C", 0.8333, 0.5, 0.4725], ["C", 0.0, 0.8333, 0.4725], ["C", 0.0, 0.3333, 0.4725], ["Si", 0.1667, 0.6667, 0.4315], ["Si", 0.3333, 0.0, 0.4315], ["Si", 0.1667, 0.1667, 0.4315], ["Si", 0.3333, 0.5, 0.4315], ["Si", 0.5, 0.8333, 0.4315], ["Si", 0.5, 0.3333, 0.4315], ["Si", 0.6667, 0.6667, 0.4315], ["Si", 0.8333, 0.0, 0.4315], ["Si", 0.6667, 0.1667, 0.4315], ["Si", 0.8333, 0.5, 0.4315], ["Si", 0.0, 0.8333, 0.4315], ["Si", 0.0, 0.3333, 0.4315], ["C", 1.0, 0.5, 0.4179], ["C", 0.1667, 0.8333, 0.4179], ["C", 0.0, 0.0, 0.4179], ["C", 0.1667, 0.3333, 0.4179], ["C", 0.3333, 0.6667, 0.4179], ["C", 0.3333, 0.1667, 0.4179], ["C", 0.5, 0.5, 0.4179], ["C", 0.6667, 0.8333, 0.4179], ["C", 0.5, 1.0, 0.4179], ["C", 0.6667, 0.3333, 0.4179], ["C", 0.8333, 0.6667, 0.4179], ["C", 0.8333, 0.1667, 0.4179], ["Si", 1.0, 0.5, 0.3768], ["Si", 0.1667, 0.8333, 0.3768], ["Si", 0.0, 0.0, 0.3768], ["Si", 0.1667, 0.3333, 0.3768], ["Si", 0.3333, 0.6667, 0.3768], ["Si", 0.3333, 0.1667, 0.3768], ["Si", 0.5, 0.5, 0.3768], ["Si", 0.6667, 0.8333, 0.3768], ["Si", 0.5, 1.0, 0.3768], ["Si", 0.6667, 0.3333, 0.3768], ["Si", 0.8333, 0.6667, 0.3768], ["Si", 0.8333, 0.1667, 0.3768], ["C", 0.1667, 0.6667, 0.3631], ["C", 0.3333, 0.0, 0.3631], ["C", 0.1667, 0.1667, 0.3631], ["C", 0.3333, 0.5, 0.3631], ["C", 0.5, 0.8333, 0.3631], ["C", 0.5, 0.3333, 0.3631], ["C", 0.6667, 0.6667, 0.3631], ["C", 0.8333, 0.0, 0.3631], ["C", 0.6667, 0.1667, 0.3631], ["C", 0.8333, 0.5, 0.3631], ["C", 0.0, 0.8333, 0.3631], ["C", 0.0, 0.3333, 0.3631], ["H", 0.1667, 0.6667, 0.3398], ["H", 0.3333, 0.0, 0.3398], ["H", 0.1667, 0.1667, 0.3398], ["H", 0.3333, 0.5, 0.3398], ["H", 0.5, 0.8333, 0.3398], ["H", 0.5, 0.3333, 0.3398], ["H", 0.6667, 0.6667, 0.3398], ["H", 0.8333, 0.0, 0.3398], ["H", 0.6667, 0.1667, 0.3398], ["H", 0.8333, 0.5, 0.3398], ["H", 0.0, 0.8333, 0.3398], ["H", 0.0, 0.3333, 0.3398], ["Si", 0.011, 0.5083, 0.9983], ["Si", 0.1636, 0.8373, 0.9978], ["Si", 0.9958, 0.0004, 0.0078], ["Si", 0.1638, 0.3377, 0.9997], ["Si", 0.3397, 0.6698, 0.9987], ["Si", 0.3286, 0.1655, 0.9989], ["Si", 0.491, 0.496, 0.9991], ["Si", 0.6679, 0.8344, 0.9984], ["Si", 0.4992, 0.001, 0.9978], ["Si", 0.6589, 0.3291, 0.9999], ["Si", 0.8262, 0.661, 0.9977], ["Si", 0.8354, 0.1772, 0.9977], ["C", 0.1718, 0.6758, 0.0128], ["C", 0.3312, 0.0011, 0.0122], ["C", 0.1649, 0.1677, 0.0134], ["C", 0.3303, 0.5, 0.0142], ["C", 0.5037, 0.8382, 0.0129], ["C", 0.4937, 0.3311, 0.0135], ["C", 0.6622, 0.6641, 0.0125], ["C", 0.8317, 0.005, 0.0133], ["C", 0.6643, 0.1661, 0.0131], ["C", 0.833, 0.4981, 0.0119], ["C", 0.9951, 0.8312, 0.0128], ["C", 0.0004, 0.3379, 0.0136], ["Si", 0.1681, 0.6686, 0.0539], ["Si", 0.3336, 0.9999, 0.0539], ["Si", 0.1674, 0.1678, 0.0553], ["Si", 0.3329, 0.5006, 0.0546], ["Si", 0.5005, 0.8342, 0.054], ["Si", 0.499, 0.3329, 0.0545], ["Si", 0.6651, 0.6655, 0.0539], ["Si", 0.8321, 0.0011, 0.0551], ["Si", 0.6663, 0.1665, 0.0541], ["Si", 0.8331, 0.4992, 0.0537], ["Si", 0.9991, 0.8316, 0.055], ["Si", 0.9999, 0.3349, 0.0543], ["C", 0.1667, 0.5, 0.0683], ["C", 0.3333, 0.8333, 0.0683], ["C", 0.1667, 1.0, 0.0683], ["C", 0.3333, 0.3333, 0.0683], ["C", 0.5, 0.6667, 0.0683], ["C", 0.5, 0.1667, 0.0683], ["C", 0.6667, 0.5, 0.0683], ["C", 0.8333, 0.8333, 0.0683], ["C", 0.6667, 1.0, 0.0683], ["C", 0.8333, 0.3333, 0.0683], ["C", 0.0, 0.6667, 0.0683], ["C", 0.0, 0.1667, 0.0683], ["Si", 0.1667, 0.5, 0.1095], ["Si", 0.3333, 0.8333, 0.1095], ["Si", 0.1667, 1.0, 0.1095], ["Si", 0.3333, 0.3333, 0.1095], ["Si", 0.5, 0.6667, 0.1095], ["Si", 0.5, 0.1667, 0.1095], ["Si", 0.6667, 0.5, 0.1095], ["Si", 0.8333, 0.8333, 0.1095], ["Si", 0.6667, 1.0, 0.1095], ["Si", 0.8333, 0.3333, 0.1095], ["Si", 0.0, 0.6667, 0.1095], ["Si", 0.0, 0.1667, 0.1095], ["C", 0.1667, 0.6667, 0.1232], ["C", 0.3333, 0.0, 0.1232], ["C", 0.1667, 0.1667, 0.1232], ["C", 0.3333, 0.5, 0.1232], ["C", 0.5, 0.8333, 0.1232], ["C", 0.5, 0.3333, 0.1232], ["C", 0.6667, 0.6667, 0.1232], ["C", 0.8333, 0.0, 0.1232], ["C", 0.6667, 0.1667, 0.1232], ["C", 0.8333, 0.5, 0.1232], ["C", 0.0, 0.8333, 0.1232], ["C", 0.0, 0.3333, 0.1232], ["Si", 0.1667, 0.6667, 0.1642], ["Si", 0.3333, 0.0, 0.1642], ["Si", 0.1667, 0.1667, 0.1642], ["Si", 0.3333, 0.5, 0.1642], ["Si", 0.5, 0.8333, 0.1642], ["Si", 0.5, 0.3333, 0.1642], ["Si", 0.6667, 0.6667, 0.1642], ["Si", 0.8333, 0.0, 0.1642], ["Si", 0.6667, 0.1667, 0.1642], ["Si", 0.8333, 0.5, 0.1642], ["Si", 0.0, 0.8333, 0.1642], ["Si", 0.0, 0.3333, 0.1642], ["C", 1.0, 0.5, 0.1778], ["C", 0.1667, 0.8333, 0.1778], ["C", 0.0, 0.0, 0.1778], ["C", 0.1667, 0.3333, 0.1778], ["C", 0.3333, 0.6667, 0.1778], ["C", 0.3333, 0.1667, 0.1778], ["C", 0.5, 0.5, 0.1778], ["C", 0.6667, 0.8333, 0.1778], ["C", 0.5, 1.0, 0.1778], ["C", 0.6667, 0.3333, 0.1778], ["C", 0.8333, 0.6667, 0.1778], ["C", 0.8333, 0.1667, 0.1778], ["Si", 1.0, 0.5, 0.2189], ["Si", 0.1667, 0.8333, 0.2189], ["Si", 0.0, 0.0, 0.2189], ["Si", 0.1667, 0.3333, 0.2189], ["Si", 0.3333, 0.6667, 0.2189], ["Si", 0.3333, 0.1667, 0.2189], ["Si", 0.5, 0.5, 0.2189], ["Si", 0.6667, 0.8333, 0.2189], ["Si", 0.5, 1.0, 0.2189], ["Si", 0.6667, 0.3333, 0.2189], ["Si", 0.8333, 0.6667, 0.2189], ["Si", 0.8333, 0.1667, 0.2189], ["C", 0.1667, 0.6667, 0.2326], ["C", 0.3333, 0.0, 0.2326], ["C", 0.1667, 0.1667, 0.2326], ["C", 0.3333, 0.5, 0.2326], ["C", 0.5, 0.8333, 0.2326], ["C", 0.5, 0.3333, 0.2326], ["C", 0.6667, 0.6667, 0.2326], ["C", 0.8333, 0.0, 0.2326], ["C", 0.6667, 0.1667, 0.2326], ["C", 0.8333, 0.5, 0.2326], ["C", 0.0, 0.8333, 0.2326], ["C", 0.0, 0.3333, 0.2326], ["H", 0.1667, 0.6667, 0.2559], ["H", 0.3333, 0.0, 0.2559], ["H", 0.1667, 0.1667, 0.2559], ["H", 0.3333, 0.5, 0.2559], ["H", 0.5, 0.8333, 0.2559], ["H", 0.5, 0.3333, 0.2559], ["H", 0.6667, 0.6667, 0.2559], ["H", 0.8333, 0.0, 0.2559], ["H", 0.6667, 0.1667, 0.2559], ["H", 0.8333, 0.5, 0.2559], ["H", 0.0, 0.8333, 0.2559], ["H", 0.0, 0.3333, 0.2559], ["O", 0.5192, 0.4529, 0.7289], ["Sr", 0.6141, 0.7097, 0.7314], ["Sr", 0.8427, 0.4643, 0.9374], ["O", 0.3042, 0.9976, 0.9106], ["Hf", 0.8853, 0.5228, 0.7943], ["Hf", 0.738, 0.3557, 0.8735], ["O", 0.6913, 0.8464, 0.9639], ["Hf", 0.3292, 0.7646, 0.7115], ["O", 0.3122, 0.1599, 0.9624], ["O", 0.5395, 0.7891, 0.9022], ["O", 0.2839, 0.414, 0.7875], ["Hf", 0.981, 0.1693, 0.6541], ["O", 0.6523, 0.2127, 0.9068], ["O", 0.8372, 0.1887, 0.9631], ["O", 0.3067, 0.4789, 0.9005], ["O", 0.8296, 0.1708, 0.6309], ["O", 0.0959, 0.1812, 0.8338], ["O", 0.0568, 0.8018, 0.8512], ["O", 0.8472, 0.0033, 0.6772], ["O", 0.6721, 0.3461, 0.6344], ["Sr", 0.5005, 0.3591, 0.6699], ["O", 0.4709, 0.476, 0.9637], ["O", 0.845, 0.5753, 0.7541], ["Sr", 0.2529, 0.3783, 0.7346], ["O", 0.6916, 0.671, 0.6794], ["O", 0.4667, 0.1906, 0.7493], ["O", 0.6771, 0.3398, 0.7866], ["Sr", 0.3827, 0.9804, 0.8561], ["O", 0.1601, 0.4793, 0.8364], ["Hf", 0.484, 0.1724, 0.9346], ["O", 0.0252, 0.4959, 0.6311], ["O", 0.9511, 0.8282, 0.905], ["Hf", 0.427, 0.6573, 0.8732], ["O", 0.8207, 0.2375, 0.8537], ["O", 0.8247, 0.654, 0.9629], ["O", 0.8519, 0.6897, 0.6314], ["O", 0.043, 0.326, 0.6827], ["O", 0.0184, 0.2017, 0.7652], ["Hf", 0.7164, 0.1966, 0.8157], ["Sr", 0.0397, 0.8393, 0.7461], ["Sr", 0.6365, 0.0728, 0.6776], ["O", 0.7396, 0.5317, 0.893], ["O", 0.5112, 0.8066, 0.6896], ["Sr", 0.6459, 0.6533, 0.9319], ["O", 0.6907, 0.3395, 0.7011], ["O", 0.9679, 0.4824, 0.8838], ["O", 0.1667, 0.3304, 0.9649], ["O", 0.2717, 0.0587, 0.8207], ["O", 0.4934, 0.0095, 0.9617], ["O", 0.3042, 0.8575, 0.7487], ["Hf", 0.2621, 0.9609, 0.657], ["O", 0.1608, 0.8095, 0.6287], ["O", 0.3203, 0.1486, 0.6342], ["Sr", 0.2413, 0.7141, 0.9311], ["O", 0.1481, 0.8533, 0.9621], ["O", 0.8421, 0.5416, 0.8375], ["Hf", 0.3045, 0.348, 0.9338], ["O", 0.093, 0.6539, 0.8034], ["Sr", 0.057, 0.2909, 0.8791], ["Hf", 0.491, 0.0294, 0.7608], ["O", 0.3747, 0.9664, 0.6912], ["Hf", 0.0655, 0.9792, 0.8266], ["Sr", 0.8736, 0.5191, 0.6673], ["Hf", 0.0846, 0.6118, 0.8506], ["Hf", 0.0895, 0.3127, 0.8046], ["O", 0.3494, 0.6319, 0.7383], ["Hf", 0.1243, 0.971, 0.928], ["O", 0.3638, 0.6717, 0.9646], ["O", 0.508, 0.5146, 0.6307], ["Hf", 0.6477, 0.384, 0.7401], ["O", 0.9724, 0.9286, 0.7886], ["O", 0.516, 0.0329, 0.8023], ["O", 0.5858, 0.2466, 0.8434], ["O", 0.9988, 0.0063, 0.6304], ["O", 0.9171, 0.3538, 0.7975], ["O", 0.6656, 0.0284, 0.7462], ["O", 0.1576, 0.6403, 0.6869], ["Sr", 0.4391, 0.297, 0.8085], ["O", 0.8633, 0.8911, 0.8483], ["Sr", 0.3353, 0.675, 0.7908], ["Hf", 0.847, 0.7119, 0.8687], ["O", 0.0423, 0.5293, 0.9639], ["Hf", 0.8402, 0.0053, 0.7657], ["Sr", 0.6883, 0.0101, 0.9308], ["O", 0.6308, 0.3117, 0.9645], ["Hf", 0.6767, 0.8359, 0.825], ["O", 0.1345, 0.1559, 0.9162], ["O", 0.6159, 0.6578, 0.8541], ["O", 0.47, 0.9946, 0.6335], ["O", 0.4813, 0.7972, 0.8363], ["O", 0.6773, 0.8311, 0.6312], ["O", 0.3536, 0.5042, 0.6789], ["Hf", 0.1821, 0.5038, 0.6602], ["O", 0.4561, 0.3179, 0.9147], ["O", 0.8627, 0.8999, 0.7337], ["O", 0.7824, 0.0484, 0.8086], ["O", 0.2659, 0.7191, 0.8738], ["Hf", 0.5243, 0.6773, 0.6587], ["O", 0.3446, 0.6574, 0.6315], ["Hf", 0.8743, 0.8412, 0.6625], ["O", 0.1614, 0.3299, 0.6303], ["O", 0.0645, 0.8844, 0.6789], ["O", 0.6466, 0.7829, 0.784]]}, "structure_after_r2scan": {"lattice_angstrom": [[9.228, 5.328, 0.0], [-9.228, 5.328, 0.0], [0.0, 0.0, 46.003]], "sites_fractional": [["Si", 0.0051, 0.4981, 0.5959], ["Si", 0.1653, 0.8266, 0.594], ["Si", 0.0013, 0.999, 0.5942], ["Si", 0.1681, 0.3322, 0.5943], ["Si", 0.3369, 0.6655, 0.5955], ["Si", 0.3319, 0.1629, 0.5975], ["Si", 0.5027, 0.5001, 0.5956], ["Si", 0.6699, 0.833, 0.5955], ["Si", 0.4944, 0.9978, 0.5981], ["Si", 0.6684, 0.3345, 0.5991], ["Si", 0.8369, 0.6684, 0.5962], ["Si", 0.8301, 0.1663, 0.5949], ["C", 0.1697, 0.6632, 0.5815], ["C", 0.3315, 0.9983, 0.5824], ["C", 0.1687, 0.1658, 0.5823], ["C", 0.3349, 0.4989, 0.5818], ["C", 0.502, 0.8345, 0.5833], ["C", 0.4999, 0.3307, 0.5839], ["C", 0.6693, 0.6664, 0.582], ["C", 0.8343, 0.0005, 0.582], ["C", 0.663, 0.1655, 0.5837], ["C", 0.8363, 0.4998, 0.5838], ["C", 0.0011, 0.833, 0.5815], ["C", 0.9996, 0.3306, 0.5816], ["Si", 0.1673, 0.6657, 0.5407], ["Si", 0.3334, 0.0002, 0.5412], ["Si", 0.1675, 0.1664, 0.5409], ["Si", 0.3336, 0.4999, 0.5409], ["Si", 0.5002, 0.8338, 0.5415], ["Si", 0.4999, 0.3323, 0.5419], ["Si", 0.6672, 0.6665, 0.541], ["Si", 0.8332, 0.9999, 0.5408], ["Si", 0.6654, 0.1664, 0.5418], ["Si", 0.8336, 0.4996, 0.5418], ["Si", 0.9999, 0.8332, 0.5407], ["Si", 0.9997, 0.3329, 0.5408], ["C", 0.1667, 0.5, 0.5274], ["C", 0.3333, 0.8333, 0.5274], ["C", 0.1667, 1.0, 0.5274], ["C", 0.3333, 0.3333, 0.5274], ["C", 0.5, 0.6667, 0.5274], ["C", 0.5, 0.1667, 0.5274], ["C", 0.6667, 0.5, 0.5274], ["C", 0.8333, 0.8333, 0.5274], ["C", 0.6667, 1.0, 0.5274], ["C", 0.8333, 0.3333, 0.5274], ["C", 0.0, 0.6667, 0.5274], ["C", 0.0, 0.1667, 0.5274], ["Si", 0.1667, 0.5, 0.4862], ["Si", 0.3333, 0.8333, 0.4862], ["Si", 0.1667, 1.0, 0.4862], ["Si", 0.3333, 0.3333, 0.4862], ["Si", 0.5, 0.6667, 0.4862], ["Si", 0.5, 0.1667, 0.4862], ["Si", 0.6667, 0.5, 0.4862], ["Si", 0.8333, 0.8333, 0.4862], ["Si", 0.6667, 1.0, 0.4862], ["Si", 0.8333, 0.3333, 0.4862], ["Si", 0.0, 0.6667, 0.4862], ["Si", 0.0, 0.1667, 0.4862], ["C", 0.1667, 0.6667, 0.4725], ["C", 0.3333, 0.0, 0.4725], ["C", 0.1667, 0.1667, 0.4725], ["C", 0.3333, 0.5, 0.4725], ["C", 0.5, 0.8333, 0.4725], ["C", 0.5, 0.3333, 0.4725], ["C", 0.6667, 0.6667, 0.4725], ["C", 0.8333, 0.0, 0.4725], ["C", 0.6667, 0.1667, 0.4725], ["C", 0.8333, 0.5, 0.4725], ["C", 0.0, 0.8333, 0.4725], ["C", 0.0, 0.3333, 0.4725], ["Si", 0.1667, 0.6667, 0.4315], ["Si", 0.3333, 0.0, 0.4315], ["Si", 0.1667, 0.1667, 0.4315], ["Si", 0.3333, 0.5, 0.4315], ["Si", 0.5, 0.8333, 0.4315], ["Si", 0.5, 0.3333, 0.4315], ["Si", 0.6667, 0.6667, 0.4315], ["Si", 0.8333, 0.0, 0.4315], ["Si", 0.6667, 0.1667, 0.4315], ["Si", 0.8333, 0.5, 0.4315], ["Si", 0.0, 0.8333, 0.4315], ["Si", 0.0, 0.3333, 0.4315], ["C", 1.0, 0.5, 0.4179], ["C", 0.1667, 0.8333, 0.4179], ["C", 0.0, 0.0, 0.4179], ["C", 0.1667, 0.3333, 0.4179], ["C", 0.3333, 0.6667, 0.4179], ["C", 0.3333, 0.1667, 0.4179], ["C", 0.5, 0.5, 0.4179], ["C", 0.6667, 0.8333, 0.4179], ["C", 0.5, 1.0, 0.4179], ["C", 0.6667, 0.3333, 0.4179], ["C", 0.8333, 0.6667, 0.4179], ["C", 0.8333, 0.1667, 0.4179], ["Si", 1.0, 0.5, 0.3768], ["Si", 0.1667, 0.8333, 0.3768], ["Si", 0.0, 0.0, 0.3768], ["Si", 0.1667, 0.3333, 0.3768], ["Si", 0.3333, 0.6667, 0.3768], ["Si", 0.3333, 0.1667, 0.3768], ["Si", 0.5, 0.5, 0.3768], ["Si", 0.6667, 0.8333, 0.3768], ["Si", 0.5, 1.0, 0.3768], ["Si", 0.6667, 0.3333, 0.3768], ["Si", 0.8333, 0.6667, 0.3768], ["Si", 0.8333, 0.1667, 0.3768], ["C", 0.1667, 0.6667, 0.3631], ["C", 0.3333, 0.0, 0.3631], ["C", 0.1667, 0.1667, 0.3631], ["C", 0.3333, 0.5, 0.3631], ["C", 0.5, 0.8333, 0.3631], ["C", 0.5, 0.3333, 0.3631], ["C", 0.6667, 0.6667, 0.3631], ["C", 0.8333, 0.0, 0.3631], ["C", 0.6667, 0.1667, 0.3631], ["C", 0.8333, 0.5, 0.3631], ["C", 0.0, 0.8333, 0.3631], ["C", 0.0, 0.3333, 0.3631], ["H", 0.1667, 0.6667, 0.3398], ["H", 0.3333, 0.0, 0.3398], ["H", 0.1667, 0.1667, 0.3398], ["H", 0.3333, 0.5, 0.3398], ["H", 0.5, 0.8333, 0.3398], ["H", 0.5, 0.3333, 0.3398], ["H", 0.6667, 0.6667, 0.3398], ["H", 0.8333, 0.0, 0.3398], ["H", 0.6667, 0.1667, 0.3398], ["H", 0.8333, 0.5, 0.3398], ["H", 0.0, 0.8333, 0.3398], ["H", 0.0, 0.3333, 0.3398], ["Si", 0.0104, 0.5065, 0.9989], ["Si", 0.1641, 0.8362, 0.9983], ["Si", 0.996, 0.9999, 0.0081], ["Si", 0.1639, 0.3365, 0.0], ["Si", 0.3393, 0.6694, 0.999], ["Si", 0.3293, 0.1646, 0.9994], ["Si", 0.4914, 0.4958, 0.9995], ["Si", 0.6684, 0.8332, 0.9989], ["Si", 0.4996, 0.0005, 0.9984], ["Si", 0.6594, 0.3287, 0.0003], ["Si", 0.8272, 0.6598, 0.9981], ["Si", 0.8349, 0.1757, 0.9984], ["C", 0.1715, 0.6744, 0.013], ["C", 0.3315, 0.0002, 0.0125], ["C", 0.1653, 0.1671, 0.0136], ["C", 0.3305, 0.4997, 0.0142], ["C", 0.5038, 0.8373, 0.013], ["C", 0.4944, 0.3312, 0.0136], ["C", 0.6629, 0.6633, 0.0126], ["C", 0.8318, 0.004, 0.0135], ["C", 0.6644, 0.1658, 0.0135], ["C", 0.8331, 0.497, 0.0122], ["C", 0.9953, 0.8306, 0.0129], ["C", 0.0006, 0.3365, 0.0138], ["Si", 0.1682, 0.6685, 0.054], ["Si", 0.3337, 0.9997, 0.054], ["Si", 0.1671, 0.1674, 0.0554], ["Si", 0.3327, 0.5005, 0.0546], ["Si", 0.5006, 0.834, 0.054], ["Si", 0.4989, 0.3326, 0.0545], ["Si", 0.665, 0.6651, 0.0539], ["Si", 0.8323, 0.0009, 0.0552], ["Si", 0.6664, 0.1664, 0.0542], ["Si", 0.833, 0.4987, 0.0538], ["Si", 0.9989, 0.8318, 0.0551], ["Si", 1.0, 0.3345, 0.0544], ["C", 0.1667, 0.5, 0.0683], ["C", 0.3333, 0.8333, 0.0683], ["C", 0.1667, 1.0, 0.0683], ["C", 0.3333, 0.3333, 0.0683], ["C", 0.5, 0.6667, 0.0683], ["C", 0.5, 0.1667, 0.0683], ["C", 0.6667, 0.5, 0.0683], ["C", 0.8333, 0.8333, 0.0683], ["C", 0.6667, 1.0, 0.0683], ["C", 0.8333, 0.3333, 0.0683], ["C", 0.0, 0.6667, 0.0683], ["C", 0.0, 0.1667, 0.0683], ["Si", 0.1667, 0.5, 0.1095], ["Si", 0.3333, 0.8333, 0.1095], ["Si", 0.1667, 1.0, 0.1095], ["Si", 0.3333, 0.3333, 0.1095], ["Si", 0.5, 0.6667, 0.1095], ["Si", 0.5, 0.1667, 0.1095], ["Si", 0.6667, 0.5, 0.1095], ["Si", 0.8333, 0.8333, 0.1095], ["Si", 0.6667, 1.0, 0.1095], ["Si", 0.8333, 0.3333, 0.1095], ["Si", 0.0, 0.6667, 0.1095], ["Si", 0.0, 0.1667, 0.1095], ["C", 0.1667, 0.6667, 0.1232], ["C", 0.3333, 0.0, 0.1232], ["C", 0.1667, 0.1667, 0.1232], ["C", 0.3333, 0.5, 0.1232], ["C", 0.5, 0.8333, 0.1232], ["C", 0.5, 0.3333, 0.1232], ["C", 0.6667, 0.6667, 0.1232], ["C", 0.8333, 0.0, 0.1232], ["C", 0.6667, 0.1667, 0.1232], ["C", 0.8333, 0.5, 0.1232], ["C", 0.0, 0.8333, 0.1232], ["C", 0.0, 0.3333, 0.1232], ["Si", 0.1667, 0.6667, 0.1642], ["Si", 0.3333, 0.0, 0.1642], ["Si", 0.1667, 0.1667, 0.1642], ["Si", 0.3333, 0.5, 0.1642], ["Si", 0.5, 0.8333, 0.1642], ["Si", 0.5, 0.3333, 0.1642], ["Si", 0.6667, 0.6667, 0.1642], ["Si", 0.8333, 0.0, 0.1642], ["Si", 0.6667, 0.1667, 0.1642], ["Si", 0.8333, 0.5, 0.1642], ["Si", 0.0, 0.8333, 0.1642], ["Si", 0.0, 0.3333, 0.1642], ["C", 1.0, 0.5, 0.1778], ["C", 0.1667, 0.8333, 0.1778], ["C", 0.0, 0.0, 0.1778], ["C", 0.1667, 0.3333, 0.1778], ["C", 0.3333, 0.6667, 0.1778], ["C", 0.3333, 0.1667, 0.1778], ["C", 0.5, 0.5, 0.1778], ["C", 0.6667, 0.8333, 0.1778], ["C", 0.5, 1.0, 0.1778], ["C", 0.6667, 0.3333, 0.1778], ["C", 0.8333, 0.6667, 0.1778], ["C", 0.8333, 0.1667, 0.1778], ["Si", 1.0, 0.5, 0.2189], ["Si", 0.1667, 0.8333, 0.2189], ["Si", 0.0, 0.0, 0.2189], ["Si", 0.1667, 0.3333, 0.2189], ["Si", 0.3333, 0.6667, 0.2189], ["Si", 0.3333, 0.1667, 0.2189], ["Si", 0.5, 0.5, 0.2189], ["Si", 0.6667, 0.8333, 0.2189], ["Si", 0.5, 1.0, 0.2189], ["Si", 0.6667, 0.3333, 0.2189], ["Si", 0.8333, 0.6667, 0.2189], ["Si", 0.8333, 0.1667, 0.2189], ["C", 0.1667, 0.6667, 0.2326], ["C", 0.3333, 0.0, 0.2326], ["C", 0.1667, 0.1667, 0.2326], ["C", 0.3333, 0.5, 0.2326], ["C", 0.5, 0.8333, 0.2326], ["C", 0.5, 0.3333, 0.2326], ["C", 0.6667, 0.6667, 0.2326], ["C", 0.8333, 0.0, 0.2326], ["C", 0.6667, 0.1667, 0.2326], ["C", 0.8333, 0.5, 0.2326], ["C", 0.0, 0.8333, 0.2326], ["C", 0.0, 0.3333, 0.2326], ["H", 0.1667, 0.6667, 0.2559], ["H", 0.3333, 0.0, 0.2559], ["H", 0.1667, 0.1667, 0.2559], ["H", 0.3333, 0.5, 0.2559], ["H", 0.5, 0.8333, 0.2559], ["H", 0.5, 0.3333, 0.2559], ["H", 0.6667, 0.6667, 0.2559], ["H", 0.8333, 0.0, 0.2559], ["H", 0.6667, 0.1667, 0.2559], ["H", 0.8333, 0.5, 0.2559], ["H", 0.0, 0.8333, 0.2559], ["H", 0.0, 0.3333, 0.2559], ["O", 0.5228, 0.4456, 0.7286], ["Sr", 0.6154, 0.7028, 0.7308], ["Sr", 0.8435, 0.456, 0.9375], ["O", 0.3091, 0.9938, 0.9107], ["Hf", 0.8909, 0.5161, 0.7939], ["Hf", 0.7412, 0.3486, 0.8732], ["O", 0.6933, 0.8434, 0.9642], ["Hf", 0.3315, 0.7597, 0.7112], ["O", 0.3141, 0.1583, 0.9627], ["O", 0.5442, 0.7845, 0.9021], ["O", 0.288, 0.4086, 0.7871], ["Hf", 0.9822, 0.1661, 0.6539], ["O", 0.6558, 0.2106, 0.9072], ["O", 0.8355, 0.1861, 0.9637], ["O", 0.3089, 0.4751, 0.9007], ["O", 0.83, 0.1687, 0.6312], ["O", 0.1029, 0.1712, 0.8329], ["O", 0.0617, 0.792, 0.8513], ["O", 0.8502, 0.0013, 0.6776], ["O", 0.6724, 0.3432, 0.6345], ["Sr", 0.5034, 0.357, 0.6696], ["O", 0.4713, 0.4761, 0.9641], ["O", 0.8492, 0.5677, 0.7536], ["Sr", 0.2527, 0.3729, 0.7337], ["O", 0.6934, 0.6686, 0.6794], ["O", 0.4714, 0.1869, 0.7506], ["O", 0.6847, 0.3342, 0.7864], ["Sr", 0.3892, 0.9721, 0.8565], ["O", 0.162, 0.4665, 0.8365], ["Hf", 0.4871, 0.171, 0.9352], ["O", 0.0266, 0.4947, 0.6314], ["O", 0.9573, 0.8215, 0.9052], ["Hf", 0.4333, 0.6517, 0.8733], ["O", 0.8227, 0.2274, 0.8537], ["O", 0.8268, 0.6499, 0.9632], ["O", 0.8521, 0.6873, 0.6317], ["O", 0.0468, 0.3216, 0.683], ["O", 0.0233, 0.1921, 0.7649], ["Hf", 0.7223, 0.1896, 0.8154], ["Sr", 0.0419, 0.8292, 0.7444], ["Sr", 0.6392, 0.0702, 0.6763], ["O", 0.7459, 0.5249, 0.8927], ["O", 0.5141, 0.804, 0.6896], ["Sr", 0.6502, 0.6491, 0.9324], ["O", 0.6922, 0.3305, 0.701], ["O", 0.973, 0.4736, 0.884], ["O", 0.1667, 0.3279, 0.9651], ["O", 0.2767, 0.0464, 0.821], ["O", 0.4956, 0.0102, 0.9623], ["O", 0.3077, 0.8504, 0.7488], ["Hf", 0.2668, 0.9595, 0.6567], ["O", 0.1599, 0.8075, 0.6291], ["O", 0.3204, 0.147, 0.6345], ["Sr", 0.2337, 0.7017, 0.9309], ["O", 0.1497, 0.8514, 0.9625], ["O", 0.8479, 0.5328, 0.8371], ["Hf", 0.3059, 0.3446, 0.9346], ["O", 0.0985, 0.6448, 0.8034], ["Sr", 0.0612, 0.2801, 0.8786], ["Hf", 0.4946, 0.0228, 0.7603], ["O", 0.3764, 0.9633, 0.6916], ["Hf", 0.0706, 0.9678, 0.826], ["Sr", 0.8731, 0.5143, 0.6667], ["Hf", 0.0886, 0.6007, 0.8505], ["Hf", 0.0947, 0.304, 0.8042], ["O", 0.3525, 0.6276, 0.7381], ["Hf", 0.1298, 0.9666, 0.9281], ["O", 0.3621, 0.6732, 0.9648], ["O", 0.5074, 0.5112, 0.6309], ["Hf", 0.6524, 0.3784, 0.7399], ["O", 0.9786, 0.9184, 0.7879], ["O", 0.5213, 0.0251, 0.8016], ["O", 0.5898, 0.2381, 0.843], ["O", 0.9998, 0.0038, 0.6306], ["O", 0.9233, 0.3467, 0.7975], ["O", 0.6689, 0.0182, 0.7469], ["O", 0.1584, 0.6346, 0.6874], ["Sr", 0.4404, 0.2824, 0.807], ["O", 0.8704, 0.8847, 0.848], ["Sr", 0.3396, 0.6695, 0.7906], ["Hf", 0.854, 0.7061, 0.8689], ["O", 0.0414, 0.5261, 0.9644], ["Hf", 0.845, 0.9958, 0.7655], ["Sr", 0.6872, 0.0058, 0.9317], ["O", 0.632, 0.3116, 0.9649], ["Hf", 0.6825, 0.8277, 0.8249], ["O", 0.1369, 0.1505, 0.9167], ["O", 0.6219, 0.6527, 0.8549], ["O", 0.4691, 0.9923, 0.6336], ["O", 0.4882, 0.7915, 0.8363], ["O", 0.6773, 0.8305, 0.6314], ["O", 0.3559, 0.5027, 0.6793], ["Hf", 0.1835, 0.4997, 0.6599], ["O", 0.4603, 0.3178, 0.9155], ["O", 0.8648, 0.8896, 0.7334], ["O", 0.7881, 0.0401, 0.8085], ["O", 0.2693, 0.7103, 0.8734], ["Hf", 0.5265, 0.6751, 0.6584], ["O", 0.3458, 0.6561, 0.6318], ["Hf", 0.8776, 0.8397, 0.6626], ["O", 0.1616, 0.3274, 0.6305], ["O", 0.0687, 0.885, 0.6795], ["O", 0.6553, 0.7726, 0.7842]]}, "definitions": "The barrier for holes is the channel's valence edge less the insulator's, and that for electrons is the insulator's conduction edge less the channel's. By our own rule, the glass's valence edge passes over one filled level for every 20 anions, which in oxides usually puts it 0.2 to 0.7 eV under the highest, and with nitrogen can put it further. Its conduction edge passes over up to as many empty levels that are spread over fewer than ten atoms.", "run_times": ["r²SCAN and HSE06 on the channel's crystal (8 atoms): 8 s on 16 vCPUs (Intel Xeon).", "melt, quench and vibrations of the glass with PET-MAD, 6 runs (104 atoms): 1,737 to 2,028 s each on 4 vCPUs (AMD EPYC).", "r²SCAN relaxation of the glass in the DFT code, 6 runs (104 atoms): 332 to 779 s each on 16 vCPUs (Intel Xeon).", "levels of the glass in the DFT code, once with HSE06 and twice with dielectric-dependent PBE0, 6 runs (104 atoms): 710 to 1,059 s each on 16 vCPUs (Intel Xeon).", "melt and quench of the insulator on the channel with PET-MAD, 10 runs (271 atoms): 1,146 to 1,581 s each on 16 vCPUs (AMD EPYC).", "r²SCAN relaxation of the stack in the DFT code, 10 runs (367 atoms): 189 to 1,115 s each on 16 vCPUs (Intel Xeon)."]}